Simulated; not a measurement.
{"formula": "La8MgN5", "space_group": "C2/m", "property": "Bader charges", "method": {"name": "r²SCAN, with Bader's analysis of the density", "program": "our DFT code", "known_error": "In our tests on over 100 crystals, our DFT code's and VASP's mean charges of an element differed by 0.01 e in the median, and by about 0.3 e at most, in perchlorates, where our DFT code's match a calculation with all the electrons."}, "notes": ["Sites are numbered by element in the order of the structure's list, and are given only where an element's atoms differ by 0.05 e or more.", "A Bader charge is not an oxidation state: in a salt it's usually smaller, and in an alloy it also counts how the atoms share the space.", "Our own script averages the atoms' charges, and gives any maximum of the density on a bond between two like atoms of a non-metal or metalloid to those atoms.", "The remaining notes are on the crystal's structure and ground state.", "r²SCAN can give a metal moments that are too large, or that the real one lacks, and can choose the wrong order."], "caution": "Some of these results are doubtful; see the notes after them.", "structure": {"cell": {"a": 19.32, "b": 3.671, "c": 9.603, "beta": 104.46}, "sites": [["La", "4i", 0.0772, 0, 0.651], ["La", "4i", 0.2632, 0, 0.3418], ["La", "4i", 0.331, 0, 0.0101], ["La", "4i", 0.4095, 0, 0.6592], ["Mg", "2a", 0, 0, 0], ["N", "2d", 0, 0.5, 0.5], ["N", "4i", 0.1658, 0, 0.4885], ["N", "4i", 0.2046, 0, 0.8508]], "relaxed_in": "r²SCAN", "starting_structure": "a calculated one from the Alexandria database"}, "values": {"mean_charges_e": null}, "ground_state": {"method": "r²SCAN", "program": "our DFT code", "energy_above_hull_meV_per_atom": 51, "magnetic_order": "ferromagnetic", "kind_of_order_is_decided_in_this_method": false}, "notes_on_the_results": {"notes": ["A run for this analysis departs from the ground state's: a moment differs by 0.20 μB. So one of the two isn't converged, or they are in different states. For that reason its figures, which follow, don't count as the crystal's values.", "Bader charges, in e, as each element's mean: La +1.26, Mg −1.10 and N −1.80.", "Where an element's atoms differ, their charges by site are: La1 +1.23, La2 +1.30, La3 +1.32 and La4 +1.19.", "The atoms' regions have mean volumes, in Å³, of: La 26.0, Mg 43.7 and N 15.7.", "The remaining notes are on the crystal's structure and ground state.", "The magnetic order is undecided, since a rougher run with opposed spins, which are slight within the atomic spheres, ended near or below parallel spins and wasn't followed up."]}, "run_times": {"this_property": ["Our DFT code, r²SCAN single point with Bader charges, 2 runs (14 atoms, 375 k-points, spin-polarised): 4.0 to 5.3 min each on 16 vCPUs (AMD EPYC)."]}}